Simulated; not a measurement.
{"material": "amorphous SiO₂/largely crystalline HfO₂ with an oxide layer of 75% Mg and 25% V", "family": "dipole layers between amorphous silica and largely crystalline hafnia", "design": {"dopant": "V", "codopant": "Mg", "share": 75}, "added_cations_1e14_per_cm2": {"Mg": 5.44, "V": 1.81}, "method": "Learned potentials made this structure. NEP89 quenched the two films, and PET-MAD relaxed them, and then, with every mass set to 25 u, melted the middle of the stack at 5000 K, held it at 3200 K for 4.5 ps, cooled it to 1400 K in 9 ps and then to 100 K, and relaxed it. r²SCAN at 500 eV (PAW, Γ point, dipole correction) then relaxed it for up to 12 steps, towards 0.12 eV/Å. Atoms tagged 0 stayed where the potentials put them, and those tagged 2 moved as one body. The undoped stacks' and crystalline oxides' values were calculated beforehand in the DFT code, with the same PAW files. A threshold shift is the vacuum step of a blank, which is the same stack with a layer of HfO₂, less this stack's.", "check_against_measurements": "This method missed its check: for six elements, differences between mean shifts were 0.32 V off, where 0.25 was allowed and predicting no change gives 0.44. That supports a large change's direction, and not its size. The other quantities are unchecked. No measured shift was compared for V.", "limits": "There is no silicon channel, gate metal or fixed charge, and the layer was put at the interface by hand. The potentials have no explicit long-range electrostatics. PET-MAD's energies favour large dipoles more than r²SCAN's do, so it probably exaggerates differences between layers. The slab's free faces can set its gap. The melt's height is fixed by an assumed volume for each oxide, which the added thickness mostly repeats.", "note": "This is one small glass. Its step scatters from glass to glass by 0.6 to 1.2 V, depending on the layer, so only the mean of many is a prediction. A state's shares are as the DFT code divides it among the atoms, and another division would give other shares.", "zero_of_the_shifts": "The blank only adds HfO₂ to HfO₂, which should shift nothing, yet its vacuum step lies 0.26 ± 0.05 V from that of the stack with no layer, for an unknown cause. So the zero of these shifts is unsure by about that much, and those from the blank were mostly more negative than the measured ones.", "threshold_shift_of_all_cells_V": {"mean": -0.298, "standard_error": 0.081, "cells": 127, "mean_from_the_stack_with_no_layer": -0.029}, "r2SCAN": {"vacuum_step_hafnia_less_silica_eV": -1.084, "slab_gap_eV": 1.34, "highest_filled_state_shares": {"O": 0.93, "Si": 0.06, "Hf": 0.0, "Mg": 0.0, "V": 0.0}, "lowest_empty_state_shares": {"O": 0.26, "Si": 0.0, "Hf": 0.04, "Mg": 0.0, "V": 0.7}, "threshold_shift_V": -0.593, "largest_force_left_eV_per_angstrom": 0.096, "dopants": {"Mg": {"effective_coordination_number": 4.28, "oxygen_bond_angstrom": 2.023, "share_of_its_oxygens_on_Si": 0.41, "share_of_its_oxygens_on_Hf": 0.64}, "V": {"effective_coordination_number": 3.97, "oxygen_bond_angstrom": 1.739, "share_of_its_oxygens_on_Si": 0.11, "share_of_its_oxygens_on_Hf": 0.78}}, "Si_O_Si_bridges": 41, "oxygens_on_one_Si": 14, "O_O_bonds": 0}, "structure_from_the_learned_potentials": {"cell_angstrom": [10.5, 10.5, 28.0], "elements": "O O O O Si O O Si Si Si O O Si O O O O Si Si O O O O O Si Si O Si O O O O O Si Si Si O Si Si Si Si O O O O O O Si O O O O O O O O O O Si Si Si O O Si O O Si O O O Si O O O Hf O O Hf O O O Hf O O Hf O Hf Hf O O O O Hf Hf Hf O O O Hf Hf O O O O O O O Hf Hf Hf Hf O O Hf Hf O O O O Hf O O Hf Hf O Hf O Hf O O O Hf O O O O O O Hf O O O O O O O Mg O O O O O O V Mg Mg O O Mg V O Mg Mg", "tags": "0100101111100111011011101001101010000000011100100110101000010000011011102121121212222122211211122112222222111111122211111211211212121212222212111111111111111111111", "positions_angstrom": [[6.782, 2.084, 7.274], [7.79, 8.123, 10.527], [2.41, 1.189, 8.072], [6.141, 0.869, 5.035], [1.04, 6.964, 10.925], [6.708, 7.78, 6.303], [8.114, 6.897, 13.01], [10.244, 1.908, 10.8], [10.13, 4.846, 9.539], [5.046, 9.025, 12.865], [3.369, 4.042, 12.551], [4.824, 8.987, 5.155], [7.979, 6.825, 6.721], [5.187, 2.22, 11.792], [4.713, 6.225, 9.641], [10.413, 7.819, 10.038], [10.348, 5.186, 7.956], [2.335, 0.505, 9.531], [8.887, 7.377, 9.618], [9.706, 1.882, 7.677], [1.161, 1.298, 10.315], [9.613, 4.218, 15.445], [9.941, 3.316, 10.016], [5.014, 4.557, 7.471], [5.12, 0.838, 10.909], [10.426, 5.354, 6.341], [1.465, 5.712, 5.889], [2.255, 3.867, 13.735], [2.031, 9.467, 9.147], [2.702, 5.34, 8.167], [0.888, 5.432, 10.366], [10.083, 3.88, 5.784], [9.981, 1.823, 12.328], [9.359, 0.531, 8.511], [7.016, 2.098, 5.661], [4.957, 0.007, 5.763], [5.346, 5.989, 5.213], [6.513, 0.741, 8.131], [1.21, 9.049, 7.795], [5.143, 7.518, 5.823], [9.977, 2.309, 6.13], [4.679, 8.932, 9.667], [0.412, 10.126, 14.118], [2.122, 2.246, 14.046], [9.336, 6.486, 5.846], [7.905, 10.429, 8.15], [3.574, 0.713, 10.524], [2.366, 6.455, 7.04], [0.948, 1.643, 5.795], [4.965, 7.653, 11.908], [6.131, 1.055, 9.669], [7.331, 5.355, 6.91], [0.549, 7.012, 12.457], [8.602, 1.874, 5.321], [4.186, 3.794, 9.986], [1.222, 7.476, 7.585], [6.362, 3.542, 5.261], [3.753, 7.246, 6.686], [2.174, 0.802, 6.475], [4.158, 7.649, 10.345], [5.979, 4.816, 6.191], [10.334, 9.829, 8.07], [5.356, 10.391, 7.36], [4.13, 4.898, 8.788], [1.809, 9.721, 6.447], [2.581, 7.394, 10.749], [4.621, 3.727, 11.58], [3.577, 0.885, 5.655], [9.183, 0.78, 10.124], [6.627, 5.819, 14.774], [9.332, 10.41, 14.425], [8.545, 7.534, 8.041], [7.68, 5.505, 21.139], [8.087, 9.859, 18.512], [2.429, 6.624, 21.436], [2.461, 6.89, 19.327], [6.491, 3.186, 14.484], [9.431, 1.372, 21.437], [7.664, 7.09, 16.918], [7.678, 8.031, 20.947], [2.574, 4.728, 15.066], [4.179, 4.04, 22.536], [4.17, 2.784, 20.953], [5.929, 7.997, 22.899], [2.428, 1.375, 21.437], [9.217, 1.447, 14.99], [5.931, 6.623, 21.431], [4.178, 9.289, 22.534], [2.432, 5.19, 22.965], [7.702, 1.677, 17.287], [2.867, 9.498, 18.521], [0.676, 8.03, 20.95], [7.492, 8.012, 18.719], [9.459, 0.309, 17.463], [4.312, 2.938, 18.792], [5.932, 5.188, 22.959], [0.677, 2.781, 20.954], [5.711, 9.059, 18.127], [9.852, 5.859, 13.534], [5.93, 1.373, 21.435], [9.43, 2.745, 22.907], [2.426, 7.997, 22.905], [5.929, 10.437, 22.962], [2.43, 10.439, 22.963], [4.178, 0.258, 21.143], [7.678, 2.781, 20.951], [8.473, 4.295, 13.139], [9.279, 5.522, 16.892], [7.664, 3.078, 18.813], [0.672, 2.819, 18.868], [4.239, 7.905, 18.78], [5.92, 6.793, 19.306], [0.79, 6.207, 17.298], [0.679, 9.286, 22.534], [7.68, 9.285, 22.532], [9.43, 10.436, 22.964], [4.144, 6.682, 17.193], [4.144, 1.221, 17.507], [8.418, 9.699, 13.308], [0.668, 7.653, 18.751], [0.846, 1.405, 17.4], [7.68, 0.256, 21.145], [2.221, 0.277, 14.188], [7.718, 7.858, 14.788], [9.428, 7.994, 22.902], [2.753, 5.259, 16.961], [9.651, 4.081, 18.475], [7.681, 4.039, 22.532], [9.458, 1.583, 19.279], [9.428, 5.188, 22.961], [4.38, 4.057, 17.115], [0.68, 4.037, 22.538], [2.45, 1.576, 19.323], [5.928, 2.748, 22.903], [5.944, 4.1, 19.116], [0.68, 0.254, 21.144], [0.681, 5.503, 21.145], [2.428, 2.748, 22.909], [9.431, 6.622, 21.432], [4.171, 8.033, 20.949], [9.326, 6.936, 19.176], [4.178, 5.507, 21.144], [7.554, 4.37, 17.147], [5.961, 1.627, 19.336], [2.284, 4.004, 18.504], [0.773, 4.316, 13.249], [6.327, 0.351, 17.952], [8.8, 5.748, 9.985], [3.621, 9.687, 13.26], [9.542, 6.854, 15.191], [5.828, 10.198, 11.902], [2.511, 10.404, 16.058], [5.968, 8.633, 14.118], [6.832, 4.559, 13.659], [10.031, 2.891, 13.879], [6.752, 6.698, 11.529], [8.776, 9.581, 15.767], [0.202, 9.318, 17.913], [5.869, 5.382, 17.451], [2.61, 0.469, 17.722], [5.844, 4.775, 12.06], [7.998, 2.888, 15.787], [7.906, 9.869, 11.442]]}, "structure_after_r2SCAN": {"cell_angstrom": [10.5, 10.5, 28.0], "elements": "O O O O Si O O Si Si Si O O Si O O O O Si Si O O O O O Si Si O Si O O O O O Si Si Si O Si Si Si Si O O O O O O Si O O O O O O O O O O Si Si Si O O Si O O Si O O O Si O O O Hf O O Hf O O O Hf O O Hf O Hf Hf O O O O Hf Hf Hf O O O Hf Hf O O O O O O O Hf Hf Hf Hf O O Hf Hf O O O O Hf O O Hf Hf O Hf O Hf O O O Hf O O O O O O Hf O O O O O O O Mg O O O O O O V Mg Mg O O Mg V O Mg Mg", "tags": "0100101111100111011011101001101010000000011100100110101000010000011011102121121212222122211211122112222222111111122211111211211212121212222212111111111111111111111", "positions_angstrom": [[6.782, 2.084, 7.274], [7.809, 8.12, 10.481], [2.41, 1.189, 8.072], [6.141, 0.869, 5.035], [1.083, 6.937, 10.881], [6.708, 7.78, 6.303], [8.175, 6.791, 12.874], [10.254, 1.896, 10.79], [10.133, 4.827, 9.531], [5.108, 8.97, 12.782], [3.441, 4.068, 12.508], [4.824, 8.987, 5.155], [7.979, 6.825, 6.721], [5.182, 2.187, 11.775], [4.755, 6.203, 9.607], [10.446, 7.793, 10.008], [10.348, 5.186, 7.956], [2.337, 0.499, 9.525], [8.917, 7.369, 9.604], [9.706, 1.882, 7.677], [1.182, 1.304, 10.319], [9.677, 4.082, 15.318], [9.936, 3.302, 10.013], [5.014, 4.557, 7.471], [5.129, 0.813, 10.894], [10.426, 5.354, 6.341], [1.465, 5.712, 5.889], [2.294, 3.792, 13.63], [2.022, 9.464, 9.15], [2.702, 5.34, 8.167], [0.903, 5.403, 10.34], [10.083, 3.88, 5.784], [9.968, 1.746, 12.304], [9.359, 0.531, 8.511], [7.016, 2.098, 5.661], [4.957, 0.007, 5.763], [5.346, 5.989, 5.213], [6.513, 0.741, 8.131], [1.21, 9.049, 7.795], [5.143, 7.518, 5.823], [9.977, 2.309, 6.13], [4.668, 8.911, 9.582], [0.458, 10.01, 13.895], [2.164, 2.164, 13.89], [9.336, 6.486, 5.846], [7.905, 10.429, 8.15], [3.585, 0.681, 10.509], [2.366, 6.455, 7.04], [0.948, 1.643, 5.795], [5.026, 7.614, 11.814], [6.139, 1.068, 9.66], [7.331, 5.355, 6.91], [0.621, 6.983, 12.415], [8.602, 1.874, 5.321], [4.184, 3.765, 9.948], [1.222, 7.476, 7.585], [6.362, 3.542, 5.261], [3.753, 7.246, 6.686], [2.174, 0.802, 6.475], [4.194, 7.629, 10.289], [5.979, 4.816, 6.191], [10.334, 9.829, 8.07], [5.356, 10.391, 7.36], [4.13, 4.898, 8.788], [1.809, 9.721, 6.447], [2.62, 7.354, 10.676], [4.657, 3.699, 11.523], [3.577, 0.885, 5.655], [9.198, 0.77, 10.112], [6.692, 5.713, 14.628], [9.388, 10.303, 14.239], [8.545, 7.534, 8.041], [7.755, 5.275, 20.909], [8.145, 9.694, 18.258], [2.503, 6.394, 21.206], [2.54, 6.665, 19.082], [6.54, 3.082, 14.313], [9.505, 1.143, 21.207], [7.73, 6.961, 16.731], [7.753, 7.802, 20.717], [2.551, 4.603, 14.994], [4.253, 3.811, 22.306], [4.245, 2.554, 20.722], [6.003, 7.767, 22.668], [2.503, 1.146, 21.207], [9.309, 1.308, 14.898], [6.005, 6.393, 21.2], [4.252, 9.06, 22.303], [2.506, 4.96, 22.735], [7.749, 1.531, 17.081], [2.914, 9.289, 18.274], [0.75, 7.801, 20.719], [7.558, 7.859, 18.526], [9.535, 0.155, 17.246], [4.377, 2.735, 18.581], [6.006, 4.959, 22.729], [0.751, 2.552, 20.724], [5.778, 8.896, 17.96], [9.915, 5.764, 13.402], [6.004, 1.143, 21.205], [9.504, 2.516, 22.677], [2.501, 7.768, 22.675], [6.003, 10.207, 22.732], [2.504, 10.209, 22.733], [4.253, 0.028, 20.913], [7.753, 2.551, 20.721], [8.541, 4.184, 13.017], [9.334, 5.394, 16.75], [7.727, 2.896, 18.614], [0.742, 2.642, 18.653], [4.308, 7.734, 18.563], [5.991, 6.595, 19.071], [0.842, 6.041, 17.121], [0.753, 9.056, 22.304], [7.754, 9.056, 22.302], [9.504, 10.206, 22.734], [4.224, 6.538, 16.978], [4.209, 1.033, 17.286], [8.444, 9.646, 13.132], [0.743, 7.498, 18.54], [0.935, 1.257, 17.165], [7.754, 0.026, 20.915], [2.248, 0.191, 13.989], [7.782, 7.736, 14.657], [9.503, 7.764, 22.672], [2.812, 5.127, 16.87], [9.713, 3.892, 18.301], [7.755, 3.809, 22.302], [9.542, 1.372, 19.053], [9.502, 4.958, 22.731], [4.428, 3.902, 16.947], [0.754, 3.808, 22.308], [2.507, 1.343, 19.097], [6.002, 2.519, 22.673], [6.002, 3.891, 18.937], [0.754, 0.025, 20.914], [0.756, 5.273, 20.915], [2.502, 2.518, 22.679], [9.505, 6.392, 21.202], [4.245, 7.803, 20.719], [9.4, 6.755, 18.941], [4.252, 5.277, 20.914], [7.611, 4.239, 16.988], [6.028, 1.417, 19.118], [2.364, 3.817, 18.38], [0.827, 4.229, 13.099], [6.389, 0.182, 17.704], [8.811, 5.74, 9.976], [3.666, 9.609, 13.117], [9.607, 6.721, 15.061], [5.863, 10.167, 11.841], [2.554, 10.251, 15.83], [6.026, 8.566, 14.028], [6.908, 4.462, 13.509], [10.152, 2.796, 13.842], [6.802, 6.638, 11.414], [8.855, 9.429, 15.563], [0.265, 9.158, 17.699], [5.915, 5.216, 17.307], [2.672, 0.287, 17.5], [5.92, 4.718, 11.923], [8.036, 2.767, 15.614], [7.926, 9.887, 11.312]]}, "run_times": ["melt and quench of 2 cells with the learned potential PET-MAD, 64 runs (163 atoms): 3,228 to 6,364 s each on 4 vCPUs (AMD EPYC, Intel Xeon).", "r²SCAN relaxation, 128 runs (163 atoms): 107 to 753 s each on 16 vCPUs (AMD EPYC, Intel Xeon).", "HSE06 single point, 4 runs (163 atoms): 547 to 902 s each on 16 vCPUs (AMD EPYC, Intel Xeon)."]}